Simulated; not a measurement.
{"series": "Wet etching of Ge(OH)₃–OSiH₃, with 6 further water molecules", "what_changes": "the etchant", "about": "These values are gathered from the members' own records, and the series may have further members that aren't given here. A pair of members is compared in the methods that have both. The methods disagree on it if two put it in opposite orders, each by more than any stated margin, and it's otherwise too close to tell if one is within that margin. Signs are counted likewise. A percentage is null where the mean size is within the margin. Agreement between methods doesn't show that they're right.", "quantities": [{"quantity": "the free-energy barrier at 25 °C, in kJ/mol, as the largest rise from the separate reactants, their complex or an intermediate", "methods_and_checks": ["Each cluster is a free molecule, whose name gives the bond that breaks after a dash, or as atoms 1 and 2 of its SMILES, and one step's rate isn't a film's etch rate. The functionals' values are def2-TZVPD single points by PySCF 2.15.1, in SMD water unless another continuum is named, on B3LYP-D4's structures, which a learned potential proposed, and with B3LYP-D4's vibrations. Any CCSD(T) is Psi4 1.11's DLPNO, with MP2's correction to the basis limit and ωB97M-V's solvation. The separate reactants are the cluster alone, and the etchant with its waters, each at 1 mol/L but for water, which is pure. Every method's barrier is along the path whose top is the lowest found by ωB97M-V, though it may start from a minimum beside that path, and every method's highest free energy is on that same path, which needn't be the lowest by the other methods. These calculations missed their check against measurements. ωB97M-V's barriers are 13 kJ/mol (17%) off on average for molecules in water, and order 49 of 53 clearly different pairs rightly, but its differences are about as far off as the measured ones are large. Against films' etch rates it's 27 kJ/mol (30%) off for Si, Ge and their compounds, and 44 (54%) too low for metals' oxides. It orders only 24 of 35 clear pairs of films rightly, and wrongly makes nitride faster than silica in dilute HF, and Ge slower than Si in H₂O₂.", {"for": ["OH⁻", "H₃O⁺ (hydrolysis)"], "about": "Water's own path also runs in such a bath, so a barrier above water's doesn't mean that this etchant slows the step."}, {"for": ["H₃O⁺ (hydrolysis)"], "about": "H₃O⁺ has to stay beside the bond, and one of its own few waters attacks, so its barrier is probably higher than in a bath. "}], "members": [{"member": "water", "note": "Associative.", "ωB97M-V": 44.0, "PBE0-D3(BJ)": 41.6, "r²SCAN-D4": 34.6, "LC-ωPBE-D3(BJ)": 47.1, "ωB97M-V in C-PCM": 43.4}, {"member": "OH⁻", "note": "Associative.", "ωB97M-V": 32.8, "PBE0-D3(BJ)": 31.8, "r²SCAN-D4": 29.8, "LC-ωPBE-D3(BJ)": 31.4, "ωB97M-V in C-PCM": 34.9}, {"member": "H₃O⁺ (hydrolysis)", "note": "Associative.", "PBE0-D3(BJ)": 50.8, "r²SCAN-D4": 38.7, "LC-ωPBE-D3(BJ)": 57.2, "ωB97M-V in C-PCM": 52.8}, {"member": "HF", "note": "Associative.", "ωB97M-V": 36.8, "PBE0-D3(BJ)": 39.9, "r²SCAN-D4": 29.7, "LC-ωPBE-D3(BJ)": 41.4, "ωB97M-V in C-PCM": 40.6}, {"member": "F⁻", "note": "Associative.", "ωB97M-V": 68.6, "PBE0-D3(BJ)": 60.9, "r²SCAN-D4": 51.9, "LC-ωPBE-D3(BJ)": 77.5, "ωB97M-V in C-PCM": 56.0}, {"member": "HF₂⁻", "note": "Associative.", "ωB97M-V": 39.2, "PBE0-D3(BJ)": 40.9, "r²SCAN-D4": 33.9, "LC-ωPBE-D3(BJ)": 43.2, "ωB97M-V in C-PCM": 32.6}, {"member": "H₃PO₄", "note": "Associative.", "ωB97M-V": 51.0, "PBE0-D3(BJ)": 50.1, "r²SCAN-D4": 43.4, "LC-ωPBE-D3(BJ)": 52.8, "ωB97M-V in C-PCM": 63.4}]}, {"quantity": "the path's highest free energy above the separate reactants at 25 °C, in kJ/mol", "methods_and_checks": ["Each cluster is a free molecule, whose name gives the bond that breaks after a dash, or as atoms 1 and 2 of its SMILES, and one step's rate isn't a film's etch rate. The functionals' values are def2-TZVPD single points by PySCF 2.15.1, in SMD water unless another continuum is named, on B3LYP-D4's structures, which a learned potential proposed, and with B3LYP-D4's vibrations. Any CCSD(T) is Psi4 1.11's DLPNO, with MP2's correction to the basis limit and ωB97M-V's solvation. The separate reactants are the cluster alone, and the etchant with its waters, each at 1 mol/L but for water, which is pure. Every method's barrier is along the path whose top is the lowest found by ωB97M-V, though it may start from a minimum beside that path, and every method's highest free energy is on that same path, which needn't be the lowest by the other methods. These calculations missed their check against measurements. ωB97M-V's barriers are 13 kJ/mol (17%) off on average for molecules in water, and order 49 of 53 clearly different pairs rightly, but its differences are about as far off as the measured ones are large. Against films' etch rates it's 27 kJ/mol (30%) off for Si, Ge and their compounds, and 44 (54%) too low for metals' oxides. It orders only 24 of 35 clear pairs of films rightly, and wrongly makes nitride faster than silica in dilute HF, and Ge slower than Si in H₂O₂.", {"for": ["OH⁻", "H₃O⁺ (hydrolysis)"], "about": "Water's own path also runs in such a bath, so a barrier above water's doesn't mean that this etchant slows the step."}, {"for": ["H₃O⁺ (hydrolysis)"], "about": "H₃O⁺ has to stay beside the bond, and one of its own few waters attacks, so its barrier is probably higher than in a bath. "}], "members": [{"member": "water", "ωB97M-V": 44.0, "PBE0-D3(BJ)": 41.6, "r²SCAN-D4": 34.6, "LC-ωPBE-D3(BJ)": 47.1, "ωB97M-V in C-PCM": 43.4}, {"member": "OH⁻", "ωB97M-V": 18.2, "PBE0-D3(BJ)": 17.4, "r²SCAN-D4": 6.9, "LC-ωPBE-D3(BJ)": 27.7, "ωB97M-V in C-PCM": 2.7}, {"member": "H₃O⁺ (hydrolysis)", "PBE0-D3(BJ)": 50.8, "r²SCAN-D4": 38.7, "LC-ωPBE-D3(BJ)": 57.2, "ωB97M-V in C-PCM": 52.8}, {"member": "HF", "ωB97M-V": 36.8, "PBE0-D3(BJ)": 39.9, "r²SCAN-D4": 29.2, "LC-ωPBE-D3(BJ)": 41.4, "ωB97M-V in C-PCM": 40.6}, {"member": "F⁻", "ωB97M-V": 68.6, "PBE0-D3(BJ)": 60.9, "r²SCAN-D4": 51.9, "LC-ωPBE-D3(BJ)": 77.5, "ωB97M-V in C-PCM": 53.3}, {"member": "HF₂⁻", "ωB97M-V": 39.2, "PBE0-D3(BJ)": 40.9, "r²SCAN-D4": 33.9, "LC-ωPBE-D3(BJ)": 43.2, "ωB97M-V in C-PCM": 32.6}, {"member": "H₃PO₄", "ωB97M-V": 51.0, "PBE0-D3(BJ)": 50.1, "r²SCAN-D4": 43.4, "LC-ωPBE-D3(BJ)": 52.8, "ωB97M-V in C-PCM": 63.4}]}, {"quantity": "the free energy of the whole reaction with the neutral reagent, between separate molecules with no explicit water at 25 °C, in kJ/mol", "methods_and_checks": ["Each cluster is a free molecule, whose name gives the bond that breaks after a dash, or as atoms 1 and 2 of its SMILES, and one step's rate isn't a film's etch rate. The functionals' values are def2-TZVPD single points by PySCF 2.15.1, in SMD water unless another continuum is named, on B3LYP-D4's structures, which a learned potential proposed, and with B3LYP-D4's vibrations. Any CCSD(T) is Psi4 1.11's DLPNO, with MP2's correction to the basis limit and ωB97M-V's solvation. The separate reactants are the cluster alone, and the etchant with its waters, each at 1 mol/L but for water, which is pure.", "Against eight measured equilibria, ωB97M-V's net reactions are 28 kJ/mol (109%) too favourable for the four in which HF replaces a borate's OH, and 6 (47%) off on average for the rest.", {"for": ["HF"], "about": "Against the NBS tables (Wagman et al., J. Phys. Chem. Ref. Data 11, Suppl. 2, 1982), ωB97M-V in SMD hydrates a lone HF 14 kJ/mol (43%) too weakly, and a water 4 kJ/mol (16%) too strongly, which by itself makes the side with HF too high."}], "members": [{"member": "water", "ωB97M-V": 0.3, "PBE0-D3(BJ)": 0.3, "r²SCAN-D4": -0.8, "LC-ωPBE-D3(BJ)": 1.9, "CCSD(T)": 1.5, "ωB97M-V in C-PCM": 1.9}, {"member": "HF", "ωB97M-V": -21.6, "PBE0-D3(BJ)": -20.3, "r²SCAN-D4": -24.2, "LC-ωPBE-D3(BJ)": -19.8, "CCSD(T)": -17.1, "ωB97M-V in C-PCM": -17.2}, {"member": "H₃PO₄", "ωB97M-V": 6.5, "PBE0-D3(BJ)": 6.0, "r²SCAN-D4": 6.7, "LC-ωPBE-D3(BJ)": 7.1, "CCSD(T)": 7.7, "ωB97M-V in C-PCM": 9.4}], "agreement": {"margin": 4.0, "all methods": {"on_each_member's_sign": {"agree": 2, "disagree": 0, "too_close_to_tell": 1}, "on_each_pair's_order": {"agree": 3, "disagree": 0}}, "PBE0-D3(BJ) against ωB97M-V": {"on_each_member's_sign": {"agree": 2, "disagree": 0, "too_close_to_tell": 1}, "on_each_pair's_order": {"agree": 3, "disagree": 0}, "mean_difference": 0.267, "mean_absolute_difference_as_percent_of_the_mean_size": 6.3, "mean_absolute_difference_in_changes_between_members_as_percent_of_their_mean_size": 6.4}, "r²SCAN-D4 against ωB97M-V": {"on_each_member's_sign": {"agree": 2, "disagree": 0, "too_close_to_tell": 1}, "on_each_pair's_order": {"agree": 3, "disagree": 0}, "mean_difference": -1.17, "mean_absolute_difference_as_percent_of_the_mean_size": 13.7, "mean_absolute_difference_in_changes_between_members_as_percent_of_their_mean_size": 10.0}, "LC-ωPBE-D3(BJ) against ωB97M-V": {"on_each_member's_sign": {"agree": 2, "disagree": 0, "too_close_to_tell": 1}, "on_each_pair's_order": {"agree": 3, "disagree": 0}, "mean_difference": 1.33, "mean_absolute_difference_as_percent_of_the_mean_size": 14.1, "mean_absolute_difference_in_changes_between_members_as_percent_of_their_mean_size": 4.3}, "CCSD(T) against ωB97M-V": {"on_each_member's_sign": {"agree": 2, "disagree": 0, "too_close_to_tell": 1}, "on_each_pair's_order": {"agree": 3, "disagree": 0}, "mean_difference": 2.3, "mean_absolute_difference_as_percent_of_the_mean_size": 24.3, "mean_absolute_difference_in_changes_between_members_as_percent_of_their_mean_size": 11.7}, "ωB97M-V in C-PCM against ωB97M-V": {"on_each_member's_sign": {"agree": 2, "disagree": 0, "too_close_to_tell": 1}, "on_each_pair's_order": {"agree": 3, "disagree": 0}, "mean_difference": 2.97, "mean_absolute_difference_as_percent_of_the_mean_size": 31.3, "mean_absolute_difference_in_changes_between_members_as_percent_of_their_mean_size": 10.0}}}]}